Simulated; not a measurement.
{"formula": "Cu2ZnGeTe3S", "space_group": "Cm", "property": "point defect", "of": {"defect": "Ge vacancy"}, "method": {"name": "HSE06 supercell at one k-point, with the atoms held where r²SCAN+rVV10 left them after a search in PBEsol, and corrected for its size", "program": "VASP 6.6.1, with our DFT code for the band gap and the permittivities, and pydefect 0.10.1 for the correction", "known_error": "This sort of defect wasn't checked systematically, but donors' levels deeper than 0.1 eV were 0.3 eV from measured ones on average, and anion vacancies' 0.5 eV; those tests had no host whose gap r²SCAN closes."}, "notes": ["Charges from +2 to −4 were calculated, in a supercell of 48 atoms whose images lie 10.9 Å apart. There, at one mean-value k-point, away from Γ, VASP relaxed 28 defect structures with PBEsol, and then, with r²SCAN+rVV10, the best at each charge that the defect held. A relaxation stops, often at its first step in the second functional, once it is predicted to gain under 4 meV more in the first or 8 meV in the second, and that gain is counted. One that runs out of steps may have up to 50 meV left. The size correction (after Kumagai and Oba) uses a static permittivity of 10.8 to 11.8 by axis, from our DFT code's perturbation theory with r²SCAN. That functional gives this crystal next to no gap, so the permittivity is a rough one, from a coarse k-mesh that avoids the points of high symmetry, and with the response to a field in HSE06.", "The remaining notes are on the crystal's structure and ground state.", "r²SCAN+rVV10 puts Cu's and Ag's filled d levels too high, so such a compound's gap is typically 0.6 to 1.1 eV too narrow, and can close."], "caution": "Some of these results are doubtful; see the notes after them.", "values": {"host_band_gap_eV": 0.49, "stable_charges": null, "transition_levels": [{"charges": "+2/+1", "above_valence_band_eV": null, "below_conduction_band_eV": null}, {"charges": "+1/-2", "above_valence_band_eV": null, "below_conduction_band_eV": null}]}, "structure": {"cell": {"a": 8.185, "b": 8.263, "c": 7.051, "beta": 124.96}, "sites": [["Cu", "4b", 0, 0.2235, 0], ["Zn", "2a", 0.4655, 0, 0.4591], ["Ge", "2a", 0.0059, 0, 0.4673], ["Te", "2a", 0.613, 0, 0.2034], ["Te", "4b", 0.1221, 0.2503, 0.7407], ["S", "2a", 0.112, 0, 0.2246]], "relaxed_in": "r²SCAN+rVV10", "starting_structure": "a calculated one from the Open Quantum Materials Database"}, "ground_state": {"method": "r²SCAN+rVV10", "program": "our DFT code", "energy_above_hull_meV_per_atom": 61, "magnetic_order": "none"}, "notes_on_the_results": {"notes": ["VASP then ran HSE06 on four of the defect's structures and on the perfect cell, with the atoms held. Those are the states that were stable in r²SCAN or might become so, and the hybrid hasn't tested any other charge. The valence-band top is the perfect cell's highest level, moved by r²SCAN's step from its k-point to the true top, and the gap of 0.5 eV is HSE06's by our DFT code. Spin–orbit coupling is left out, and may narrow that gap by up to a few tenths of an eV.", "The study in r²SCAN has these doubts. The closed shell at a charge of 0 came out unstable beside a stable open one, from whose structure it wasn't started. So a lower form or spin of it may have been missed, and its energy and levels aren't settled. That charge may be the lowest in mid-gap, so the energy there isn't settled. A separate search, for the crystal's doping limits, found this defect lower, with a formation energy at the valence-band top of 3.55 eV at a charge of −3. So which charges are stable isn't settled, nor is any level or energy that this undercuts. The hybrid ran only on its structures, so a level beside a charge of +1, 0, −2 and −3 isn't settled here either.", "A carrier is widely spread in the hybrid. In so small a cell its exchange with itself and the size correction then make its level too deep, so that isn't settled.", "As the Fermi level rises through the gap, the defect's charge seems to go from +2 to +1, then −2. (+2/+1) isn't settled, and came out 0.06 eV above the valence-band top and 0.43 eV below the conduction-band bottom. (+1/−2) isn't settled, and came out 0.36 eV above the valence-band top and 0.13 eV below the conduction-band bottom. It takes more than one electron at once (negative U), and there the charge 0 lies 0.06 eV higher and −1 lies 0.18 eV higher by a hydrogen-like estimate.", "Counting from the valence-band top, the study from r²SCAN+rVV10's energies, in the same gap, has (+2/+1) at 0.11 eV; (+1/−2) at 0.35 eV. Not all of that study's levels are settled.", "At a charge of −2, its nearest S (at first 2.32 Å away) moves about 0.1 Å outwards, and its 3 nearest Te (at first 2.61 to 2.64 Å away) move about 0.25 Å inwards. At a charge of +1, with one unpaired electron and 63% of the atoms' spin on one S and two Te, one Te atom nearby moves 2.7 Å, into the empty site, and then has 1 S at 2.65 Å and 2 Te at 2.84 Å. At a charge of +2, one Te atom nearby moves 2.5 Å, into the empty site, and then has 1 S at 2.54 Å and 2 Te at 2.82 Å.", "At a charge of −2 a carrier has a wide orbital, which in so small a cell gains up to 0.11 eV too much by exchange with itself, so it may be bound that much less.", "At a charge of −2 or above, the vacancy's holes can bond the anions around it in many ways. So further starting structures brought those anions together, or moved one towards the empty site. The most promising new structures, if any, were also relaxed in r²SCAN+rVV10, and count where it finds them clearly lower. A still lower one isn't ruled out. That near the valence-band top, and at so high a charge, (+2/+1) may not lie in the gap at all, given the error of the correction for the cell's size. That near the conduction-band bottom, and at so high a charge, (+1/−2) may not lie in the gap at all, given the error of the correction for the cell's size.", "At a charge of +1 and +2 it has in effect become Te on Ge's site beside a vacancy of Te. No barrier to that change was calculated, so a plain vacancy may persist, with other levels. Only the nearest neighbours are listed, so longer bonds may be left out.", "In r²SCAN+rVV10 the crystal's bands meet or nearly do, so its step to the valence-band top is rough."]}, "run_times": {"this_property": ["Our DFT code, r²SCAN single point, 2 runs (8 atoms): 25 s (60 k-points) and 35 s (200 k-points) on 4 vCPUs (Intel Xeon).", "Our DFT code, r²SCAN single point with band energies, 4 runs (8 atoms): from 14 s (100 k-points, bands at 4 k-points) to 1.8 min (128 k-points, bands at 1,053 k-points) on 4 vCPUs (Intel Xeon), summing to 3.5 min.", "Our DFT code, HSE06 single point with band energies, 2 runs (8 atoms, 75 k-points): 76 s (bands at 5 k-points) and 1.9 min (bands at 3 k-points) on 16 vCPUs (AMD EPYC).", "Our DFT code, HSE06 single point (8 atoms, 75 k-points): 72 s on 16 vCPUs (AMD EPYC).", "Our DFT code, r²SCAN DFPT permittivity and Born charges with their ground state, stopped by an error (8 atoms, 45 k-points): 2.5 min on 16 vCPUs (AMD EPYC).", "Our DFT code, HSE06 DFPT permittivity and Born charges with their ground state (8 atoms, 45 k-points): 14 min on 16 vCPUs (AMD EPYC).", "Our DFT code, r²SCAN DFPT Γ-point phonons with their ground state (8 atoms, 45 k-points): 30 min on 4 vCPUs (AMD EPYC 9R45).", "pydefect, finite-size charge corrections, 26 runs: 2 to 3 s each on 4 vCPUs, summing to 58 s.", "Its runs, timed or not, include those on the perfect crystal, and the semilocal search for the defect's structures."]}}